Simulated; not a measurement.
{"formula": "CePu3P4", "space_group": "Cmmm", "property": "relaxed structure and formation energy", "method": {"name": "r²SCAN", "program": "dft", "known_error": "On compounds of Pa to Cm in our tests, with or without rVV10, it missed over 50 measured formation enthalpies by 0.07 to 0.08 eV per atom and 147 volumes by 2.2% on average."}, "notes": ["A learned potential took the relaxation's first steps, and DFT finished it. No distortion of lower symmetry was looked for, except any that an order of spins or orbitals brings, so the crystal may be unstable against one.", "The values with spin–orbit coupling rest on a further run, with no atom moved and the spins started along c. All the others leave it out. With Pa to Cm we haven't tested the coupling's effect on the formation energy against measurement, and it can differ much between functionals and between programs.", "The hull is built from a list of measured and predicted phases of these elements, in the same method. Most of those were relaxed by a learned potential and then loosely by DFT, which in a few left the potential's cell as it was.", "In our tests the cohesive energies of Th to Cm missed by up to 1 eV per atom.", "The density takes Pu's mass number as 244.", "The states at the Fermi level are averaged over about 0.1 eV.", "A label such as Pu1 counts that element's sites, in the structure's order.", "Our list of phases has no other structure of this formula, so none was compared.", "r²SCAN leaves the 4f electron of trivalent Ce at the Fermi level, which can make an insulator a metal. A partly filled 4f shell has several states in r²SCAN, and a calculation can end in one that is up to 0.1 eV per atom above the lowest.", "A partly filled 5f shell has several states in r²SCAN, and a calculation can end in one that is up to 0.1 eV per atom above the lowest, with another gap and another ranking of the magnetic orders. In our tests, r²SCAN's volumes for metals with moments on plutonium ran from 6% too small to 10% too large.", "The moments on plutonium are the spins alone, without the orbital moment, which opposes the spin and is usually as large or larger. The real moments on plutonium, and their order, may be quite different, and in many such metals they vanish. With five 5f electrons plutonium's real moment is about 1 μB at most, and with six it is zero, so a larger spin here doesn't mean a larger real moment.", "Plutonium has no stable isotope, so this crystal is radioactive.", "DFT can miss strong correlation in the 5f bands of plutonium, so the real states at the Fermi level may be quite different.", "r²SCAN can give a metal moments that are too large, or that the real one lacks, and can choose the wrong order.", "The moment on Ce is the spin alone, without the orbital moment, which opposes the spin and is usually larger."], "caution": "Some of these results are doubtful; see the notes after them.", "values": {"formation_energy_eV_per_atom": -1.581, "energy_above_hull_meV_per_atom": 0, "cohesive_energy_eV_per_atom": 4.98, "band_gap_eV": 0.0, "states_at_fermi_level_per_eV_per_atom": 0.96, "unenhanced_sommerfeld_coefficient_mJ_per_K2_per_mol_of_atoms": 2.27, "density_g_per_cm3": 8.63, "volume_Å3_per_atom": 23.95, "magnetic_order": "ferromagnetic", "kind_of_order_is_decided_in_this_method": true, "net_moment_μB_per_formula_unit": 15.81, "formation_energy_with_spin_orbit_eV_per_atom": -1.583, "band_gap_with_spin_orbit_eV": 0.0, "states_at_fermi_level_with_spin_orbit_per_eV_per_atom": 1.31, "dimensions_of_bonding": 3, "is_polar": false, "nearest_neighbours_Å": {"Pu–P": 2.86, "Ce–P": 2.9}, "neighbours": {"Ce": "6 P (4 at 2.90 and 2 at 2.92 Å) [CeP₆ octahedron]", "Pu1": "6 P at 2.86 Å [PuP₆ octahedron]", "Pu2": "6 P (4 at 2.88 and 2 at 2.89 Å) [PuP₆ octahedron]", "P1": "4 Pu (2 at 2.86 and 2 at 2.89 Å) and 2 Ce at 2.90 Å", "P2": "5 Pu (1 at 2.86 and 4 at 2.88 Å) and 1 Ce at 2.92 Å"}, "lowest_mixture_of_other_formulas": [{"formula": "PuP", "space_group": "Fm-3m", "share_of_atoms": 0.5, "formation_energy_eV_per_atom": -1.485, "structure_is_from": "the Materials Project"}, {"formula": "CePuP2", "space_group": "R-3m", "share_of_atoms": 0.5, "formation_energy_eV_per_atom": -1.636, "structure_is_from": "Alexandria"}], "energy_above_that_mixture_meV_per_atom": -21}, "structure": {"cell": {"a": 8.151, "b": 11.556, "c": 4.069}, "sites": [["Ce", "2a", 0, 0, 0], ["Pu", "2b", 0.5, 0, 0], ["Pu", "4f", 0.25, 0.25, 0.5], ["P", "4h", 0.2537, 0, 0.5], ["P", "4i", 0, 0.2526, 0]], "relaxed_in": "r²SCAN", "before_relaxation": {"source": "a calculated one from the Alexandria database", "left_out_as_compressed": true, "compared_with": "the relaxed cell, which is over 3% larger"}}, "notes_on_the_results": {"notes": ["Through its 6 P, Ce shares edges with 2 Ce and 10 Pu, and corners with 6 Pu. Through its 6 P, Pu1 shares edges with 2 Ce and 10 Pu, and corners with 6 Ce. Through its 6 P, Pu2 shares edges with 4 Ce and 8 Pu, and corners with 6 Pu (Pu–P–Pu 179°).", "The formation energy is relative to fcc Ce, distorted δ-Pu (not its usual form, antiferromagnetic in r²SCAN, unlike the real metal) and black P (measured enthalpies usually start from red P or else from white P, which lies higher).", "Spin–orbit coupling's change in the states at the Fermi level is so large that it may come from a sharp peak in the density of states, and is then unreliable."]}, "run_times": {"relaxation_and_ground_state": ["The learned potential PET-OMat, first guess at the structure, which DFT may not use (8 atoms): 12 s on 4 vCPUs (AMD EPYC).", "r²SCAN single point, 7 runs (8 atoms, spin-polarised): from 68 s (54 k-points) to 8.0 min (240 k-points, light settings) on 4 vCPUs (Intel Xeon), summing to 40 min.", "r²SCAN single point, 18 runs (spin-polarised): from 95 s (16 atoms, 5×5×5 k-mesh, light settings) to 81 min (16 atoms, 6×6×6 k-mesh) on 16 vCPUs (Intel Xeon), summing to 3.0 h.", "r²SCAN relaxation, with its SCF unconverged, 7 runs (spin-polarised): from 77 s (8 atoms, 224 k-points) to 3.4 min (16 atoms, 6×6×6 k-mesh) on 16 vCPUs, summing to 15 min.", "r²SCAN relaxation, 5 runs (8 atoms, spin-polarised): from 85 s (224 k-points, 4 steps) to 23 min (432 k-points, 5 steps) on 16 vCPUs (Intel Xeon), summing to 55 min.", "r²SCAN relaxation, 4 runs (16 atoms, spin-polarised): from 12 min (5×5×5 k-mesh, 7 steps) to 41 min (6×6×6 k-mesh, 5 steps) on 32 vCPUs, summing to 1.9 h.", "r²SCAN single point, with its SCF unconverged (16 atoms, 6×6×6 k-mesh, spin-polarised): 42 min on 16 vCPUs (Intel Xeon).", "r²SCAN single point, stopped by an error (16 atoms, 6×6×6 k-mesh, spin-polarised): 1.9 h on 16 vCPUs (Intel Xeon).", "r²SCAN single point with band energies (8 atoms, 432 k-points, bands at 185 k-points, spin-polarised): 65 s on 16 vCPUs (AMD EPYC).", "r²SCAN single point with density of states (8 atoms, 96 k-points, 768-point k-mesh for the density of states, spin-polarised): 56 s on 16 vCPUs (Intel Xeon).", "r²SCAN+SOC single point with density of states (8 atoms, 96 k-points, 768-point k-mesh for the density of states): 9.1 min on 16 vCPUs (Intel Xeon).", "Together these used 173 vCPU-hours."]}}